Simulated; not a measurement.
{"formula": "BaCu2SiSe3S", "space_group": "P1", "property": "spin–orbit splittings at the band edges", "method": {"name": "r²SCAN with spin–orbit coupling", "program": "dft", "known_error": "In our tests on 11 semiconductors with no atom heavier than tellurium, r²SCAN's split-off energies were typically 5% under the measured ones (in Carrier and Wei, arXiv:cond-mat/0403409), while its gaps are usually too narrow, and its spin splittings have had only one test against measurement (Sakano et al., arXiv:1205.3005)."}, "notes": ["The bands, and so the gap, were made self-consistent with spin–orbit coupling, with no atom moved.", "Coordinates of k are in the reciprocal axes of the conventional cell.", "The remaining notes are on the crystal's structure and ground state.", "r²SCAN+rVV10 puts Cu's and Ag's filled d levels too high, so such a compound's gap is typically 0.6 to 1.1 eV too narrow, and can close."], "caution": "The crystal's structure or ground state is in some doubt; see the notes after the results.", "structure": {"cell": {"a": 6.351, "b": 6.191, "c": 6.464, "alpha": 78.85, "beta": 61.42, "gamma": 59.36}, "sites": [["Ba", "1a", 0, 0, 0], ["Cu", "1a", 0.4793, 0.2939, 0.5899], ["Cu", "1a", 0.3563, 0.7607, 0.3966], ["Si", "1a", -0.0136, 0.5081, 0.516], ["Se", "1a", 0.3698, 0.4806, 0.1876], ["Se", "1a", 0.5993, 0.852, 0.513], ["Se", "1a", 0.9336, 0.1719, 0.5038], ["S", "1a", 0.0267, 0.5196, 0.8213]], "relaxed_in": "r²SCAN+rVV10", "starting_structure": "a calculated one from the Open Quantum Materials Database"}, "values": {"r²SCAN_gap_without_the_coupling_eV": 1.4, "r²SCAN_gap_with_the_coupling_eV": 1.39, "valence_top_at": "zone-boundary point k = (0, 0.5, −0.5)", "conduction_bottom_at": "zone-boundary point k = (0, 0.5, −0.5)", "valence_spin_splitting_meV": 1, "valence_spin_splitting_coefficient_α_eV_Å": 0.08, "conduction_spin_splitting_meV": 0, "conduction_spin_splitting_coefficient_α_eV_Å": 0.06}, "ground_state": {"method": "r²SCAN+rVV10", "program": "dft", "energy_above_hull_meV_per_atom": 51, "magnetic_order": "none"}, "notes_on_the_results": {"notes": ["Without the coupling, neither edge is a threefold level that lies clear of the other bands, so no split-off energy is given.", "Spins at the valence edge: the band's two branches lie 1.5 meV apart. The edge lies 0.013 Å⁻¹ from the zone-boundary point k = (0, 0.5, −0.5), where time reversal makes them meet, and under 1 meV higher than the band there. Near that point they part by 2αk, with a linear coefficient α of 0.08 eV Å roughly along [0 3 −1] and next to nothing across it. The spins keep mostly to one axis, roughly along [2 −1 −2]. Their component along it makes up 94% of their squared length, with each direction of k weighted by its splitting squared. Rashba's pattern makes up 58% of the spins' squared length, with the same weights.", "Spins at the conduction edge: the band's two branches lie within 1 meV of each other. Near the zone-boundary point k = (0, 0.5, −0.5) they part by 2αk, with a linear coefficient α of 0.06 eV Å roughly along [3 −2 0] and under 0.05 across it. The spins mix Rashba's pattern with a radial one. Their component along any one axis makes up at most 75% of their squared length, with each direction of k weighted by its splitting squared. Rashba's pattern makes up 25% of the spins' squared length, with the same weights.", "The remaining notes are on the crystal's structure and ground state.", "The crystal's relaxation moved far from the starting structure."]}, "run_times": {"this_property": ["r²SCAN single point (8 atoms, 4×4×4 k-mesh): 20 s on 4 vCPUs (AMD EPYC).", "r²SCAN single point (8 atoms, 6×6×6 k-mesh): 16 s on 16 vCPUs (AMD EPYC).", "r²SCAN single point with band energies (8 atoms, 4×4×4 k-mesh, bands at 228 k-points): 23 s on 16 vCPUs (AMD EPYC).", "r²SCAN single point with band energies (8 atoms, 4×4×4 k-mesh, bands at 23 k-points): 22 s on 4 vCPUs (AMD EPYC).", "r²SCAN+SOC single point with band energies (8 atoms, 4×4×4 k-mesh, with a search for the band edges over many further k-points): 47 s on 16 vCPUs (AMD EPYC).", "Together these used 26 vCPU-minutes."]}}